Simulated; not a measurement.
{"formula": "Au4In3Ga4", "space_group": "Immm", "property": "Bader charges", "method": {"name": "r²SCAN, with Bader's analysis of the density", "program": "our DFT code", "known_error": "In our tests on over 100 crystals, our DFT code's and VASP's mean charges of an element differed by 0.01 e in the median, and by about 0.3 e at most, in perchlorates, where our DFT code's match a calculation with all the electrons."}, "notes": ["Sites are numbered by element in the order of the structure's list, and are given only where an element's atoms differ by 0.05 e or more.", "A Bader charge is not an oxidation state: in a salt it's usually smaller, and in an alloy it also counts how the atoms share the space.", "Our own script averages the atoms' charges, and gives any maximum of the density on a bond between two like atoms of a non-metal or metalloid to those atoms.", "Electrons between the atoms, as in an electride, count as an atom's unless the density has a maximum there.", "The values leave out spin–orbit coupling."], "structure": {"cell": {"a": 3.722, "b": 8.165, "c": 14.52}, "sites": [["Au", "4g", 0, 0.2362, 0], ["Au", "4i", 0, 0, 0.2695], ["In", "2c", 0.5, 0.5, 0], ["In", "4j", 0.5, 0, 0.1042], ["Ga", "8l", 0, 0.2927, 0.1758]], "relaxed_in": "r²SCAN", "starting_structure": "a calculated one from the Alexandria database"}, "values": {"mean_charges_e": {"Au": -0.95, "In": 0.63, "Ga": 0.48}, "charges_of_unlike_sites_e": {"Au1": -0.88, "Au2": -1.02, "In1": 0.77, "In2": 0.56}, "mean_basin_volumes_Å3": {"Au": 24.5, "In": 20.1, "Ga": 15.7}}, "ground_state": {"method": "r²SCAN", "program": "our DFT code", "energy_above_hull_meV_per_atom": 99, "magnetic_order": "none"}, "run_times": {"this_property": ["Our DFT code, r²SCAN single point with Bader charges (11 atoms, 480 k-points): 23 s on 16 vCPUs (Intel Xeon)."]}}